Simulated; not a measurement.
{"formula": "YCuAl2", "space_group": "R-3m", "property": "electric field gradients and quadrupole couplings", "method": {"name": "r²SCAN", "program": "dft", "known_error": "In our tests on 74 crystals, 83 quadrupole couplings of various elements lay typically 10% from the measured ones, and within 25% four times in five, though small ones can be far off."}, "notes": ["The gradients are for atoms at rest. Vzz is the tensor's principal value of largest size. A coupling is the size of eQVzz/h, for the isotope's tabulated quadrupole moment Q (Stone, IAEA, INDC(NDS)-0833, 2021). A site's number counts its element's sites in the structure's order."], "caution": "Some of these results are doubtful; see the notes after them.", "values": {"sites": {"Y1": {"Vzz_1e21_V_per_m2": 2.2, "asymmetry": 0.0}, "Y2": {"Vzz_1e21_V_per_m2": 0.69, "asymmetry": 0.0}, "Cu1": {"Vzz_1e21_V_per_m2": 1.68, "asymmetry": 0.0, "Vzz_axis": "along c", "isotope": "63Cu", "quadrupole_coupling_size_MHz": 8.92, "highest_NQR_line_MHz": 4.46}, "Cu2": {"Vzz_1e21_V_per_m2": -1.49, "asymmetry": 0.0, "Vzz_axis": "along c", "isotope": "63Cu", "quadrupole_coupling_size_MHz": 7.9, "highest_NQR_line_MHz": 3.95}, "Al": {"Vzz_1e21_V_per_m2": 0.94, "asymmetry": 0.78, "isotope": "27Al", "quadrupole_coupling_size_MHz": 3.35, "highest_NQR_line_MHz": 0.918}}}, "structure": {"cell": {"a": 5.445, "c": 25.109}, "sites": [["Y", "3a", 0, 0, 0], ["Y", "6c", 0, 0, 0.1423], ["Cu", "3b", 0, 0, 0.5], ["Cu", "6c", 0, 0, 0.3346], ["Al", "18h", 0.166, 0.834, 0.253]], "relaxed_in": "r²SCAN", "starting_structure": "a calculated one from the Alexandria database"}, "ground_state": {"method": "r²SCAN", "program": "dft", "energy_above_hull_meV_per_atom": 18, "magnetic_order": "none"}, "notes_on_the_results": {"notes": ["By Löwdin's projections, Cu1's d orbitals hold 9.69 electrons, and dxy + dx²−y² − (dxz + dyz)/2 − dz² is +0.01, with z along the axis of Vzz; Cu2's d orbitals hold 9.72 electrons, and dxy + dx²−y² − (dxz + dyz)/2 − dz² is +0.05, with z along the axis of Vzz. These counts move charge from anions to cations, so they compare only between sites with like neighbours, and to about 0.03 electron. A positive imbalance makes Vzz more positive, but uneven p orbitals, which aren't counted, often outweigh it.", "At Y1, Y2 and Al, a coarser mesh of k-points may change the gradient by up to a quarter, or by 0.04 × 10²¹ V/m² where it is small."]}, "run_times": {"this_property": ["r²SCAN single point with electric field gradients (12 atoms, 864 k-points): 9 s on 16 vCPUs (AMD EPYC).", "r²SCAN single point with electric field gradients (12 atoms, 500 k-points): 18 s on 4 vCPUs (Intel Xeon).", "r²SCAN single point (12 atoms, 500 k-points): 23 s on 4 vCPUs (AMD EPYC).", "Together these used 5.1 vCPU-minutes."]}}